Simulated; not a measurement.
{"formula": "Zr2Pd3", "space_group": "I4/mmm", "property": "relaxed structure and formation energy", "method": {"name": "r²SCAN", "program": "dft", "known_error": "On alloys and other crystals with few anions or none in our tests, it missed measured formation enthalpies by 0.05 eV per atom and volumes by 1.5% on average. Its competing phases and elements may have used any of our builds. Put on one zero, their energies agreed within 0.13 meV per atom in nine of ten, but about one magnetic run in fifty ended in another state."}, "notes": ["A learned potential took the relaxation's first steps, and DFT finished it. No distortion of lower symmetry was looked for, except any that an order of spins or orbitals brings, so the crystal may be unstable against one.", "The hull is built from a list of measured and predicted phases of these elements, in the same method. Most of those were relaxed by a learned potential and then loosely by DFT, which in a few left the potential's cell as it was.", "In our tests the cohesive energies of 22 transition metals missed by 0.4 eV per atom on average, and a compound carries its elements' errors in proportion.", "The states at the Fermi level are averaged over about 0.1 eV.", "A label such as Pd1 counts that element's sites, in the structure's order.", "The formation energy is relative to ω-Zr (lower in r²SCAN than its usual form) and fcc Pd (ferromagnetic in r²SCAN, unlike the real metal; the moments lower that metal by about 10 meV per Pd atom).", "Our list of phases has no other structure of this formula, so none was compared."], "structure": {"cell": {"a": 3.461, "c": 14.864}, "sites": [["Zr", "4e", 0, 0, 0.3896], ["Pd", "2a", 0, 0, 0], ["Pd", "4e", 0, 0, 0.1974]], "relaxed_in": "r²SCAN", "before_relaxation": {"source": "a guess, made by putting other elements into another crystal's structure, and relaxing or resizing it with learned potentials", "space_group": "I4/mmm", "cell": {"a": 3.469, "c": 14.862}, "sites": [["Zr", "4e", 0, 0, 0.389], ["Pd", "2a", 0, 0, 0], ["Pd", "4e", 0, 0, 0.1981]]}}, "values": {"formation_energy_eV_per_atom": -0.733, "energy_above_hull_meV_per_atom": 25, "cohesive_energy_eV_per_atom": 5.47, "band_gap_eV": 0.0, "states_at_fermi_level_per_eV_per_atom": 0.59, "unenhanced_sommerfeld_coefficient_mJ_per_K2_per_mol_of_atoms": 1.39, "density_g_per_cm3": 9.36, "volume_Å3_per_atom": 17.81, "magnetic_order": "none", "dimensions_of_bonding": 3, "is_polar": false, "nearest_neighbours_Å": {"Zr–Pd": 2.77, "Pd–Pd": 2.9}, "neighbours": {"Zr": "9 Pd (4 at 2.77, 1 at 2.86 and 4 at 2.95 Å) and 5 Zr (1 at 3.28 and 4 at 3.46 Å)", "Pd1": "6 Pd (2 at 2.93 and 4 at 3.46 Å) and 8 Zr at 2.95 Å", "Pd2": "5 Zr (4 at 2.77 and 1 at 2.86 Å) and 5 Pd (4 at 2.90 and 1 at 2.93 Å)"}, "lowest_mixture_of_other_formulas": [{"formula": "Zr7Pd10", "space_group": "Cmce", "share_of_atoms": 0.927, "formation_energy_eV_per_atom": -0.75, "structure_is_by_analogy": true}, {"formula": "ZrPd3", "space_group": "P6_3/mmc", "share_of_atoms": 0.073, "formation_energy_eV_per_atom": -0.847, "structure_is_from": "the Materials Project"}], "energy_above_that_mixture_meV_per_atom": 25}, "notes_on_the_results": {"notes": ["The relaxed crystal is itself among the listed phases, one built by analogy with a form of Ti₂Pd₃.", "No lower state came from starting with parallel or opposed spins."]}, "run_times": {"relaxation_and_ground_state": ["The learned potential PET-MAD, first guess at the structure, which DFT may not use (5 atoms): 18 s on 4 vCPUs (AMD EPYC).", "r²SCAN single point, 12 runs: from 6 s (5 atoms, 392 k-points, light settings) to 22 s (10 atoms, 200 k-points, spin-polarised, light settings) on 4 vCPUs (AMD EPYC), summing to 2.5 min.", "r²SCAN relaxation (5 atoms, 512 k-points, 4 steps): 12 s on 4 vCPUs (AMD EPYC).", "r²SCAN single point with band energies (5 atoms, 512 k-points, bands at 223 k-points): 16 s on 4 vCPUs (AMD EPYC).", "Together these used 13 vCPU-minutes."]}}